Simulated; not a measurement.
{"material": "perovskite SrTiO₃ with 1 Zr for Ti in 4 formula units, as a (001) film at +1% biaxial strain", "wanted": "its permittivity, soft modes and gap, as a capacitor's dielectric", "series": ["perovskite SrTiO₃ with 1 Zr for Ti in 4 formula units, as a (001) film under biaxial strain: the strain changes", "perovskite SrTiO₃ with 1 M for Ti in 4 formula units, as a (001) film at +1% biaxial strain: M changes"], "method": "Plane-wave PAW DFT in VASP 6.6.1 (a patched build, r10), at 0 K and without spin, in a neutral periodic cell, Sr₄Ti₃ZrO₁₂. It has a cutoff of 600 eV, mostly the GW potentials, a correction for Pulay stress, and 16 k-points, moved a quarter of a step off Γ. The learned potential PET-MAD searched for distortions from 33 shaken starts, and PBEsol relaxed its lowest 3 minima and went on from the lowest. Each functional relaxed the atoms and the lattice itself, and went on downhill wherever a vibration at Γ was unstable, alone or with a strain, whose stiffness was taken from the learned potential. So only distortions with this cell's period were tried. The film is a bulk cell with no surfaces, which can stretch and shear out of its plane. Its strain is counted from the stress-free cell's lattice in the same functional, made cubic at its own volume, and is positive in tension. Force constants are by central differences: along all 57 directions in PBEsol, and along the soft and polar ones (13 in r²SCAN+rVV10 and 12 in the LDA) in the others, with PBEsol's between the rest. Optical permittivities and Born charges are by perturbation theory, which VASP doesn't have for meta-GGAs. So each permittivity that is labelled r²SCAN+rVV10 has that functional's structure and forces, but PBEsol's optical part and Born charges on that structure. For fields of 1 MV/cm, the atoms are relaxed at fixed strain under the field's forces on their zero-field Born charges, with the symmetry that the field leaves. Gaps are on a finer mesh through Γ. A hybrid's is for the r²SCAN+rVV10 structure, as PBEsol's gap there plus the hybrid's change from it on a coarse mesh. The dielectric-dependent hybrid is PBE0 with its share of exact exchange set to 1 over PBEsol's mean optical permittivity there.", "definitions": "Permittivities are relative and at fixed strain, for one domain with classical ions at 0 K, and have no part from moving walls, hopping defects or carriers. a, b and c are the conventional axes of the ideal perovskite structure, as this cell deforms them. Where it shears them, values along a, b and c are along the three perpendicular directions that lie nearest to them. A mean is a third of the trace. A numerical range is for every force constant being 0.1 eV/Å² stiffer or softer, and a permittivity is given as over a value where a direction that carries a dipole is too flat to resolve. The permittivity between two fields is the change in electric displacement over the change in field, each applied to the relaxed cell. An axis's soft mode is the lowest transverse vibration that gives at least a tenth of the ions' permittivity along it, or else the one that gives most. Where several give about a tenth, a slight change in the forces can change which that is. Even with no strain, a film's plane can split equal vibrations, and so their share. A negative frequency is an imaginary one. A polar distortion is one that allows a polarisation which the ions on their ideal sites wouldn't, and may be only a dopant's off-centring. Shifts are from the nearest ideal sites, less the anions' mean shift. Their polarisation has no part from the electrons, and includes that of the atoms that move around a dopant or vacancy, which isn't ferroelectricity. Space groups hold within 0.012 Å, and coordinations are Hoppe's effective ones. A cell's framework is the bonds of the cations on Ti's sites, up to 1.3 times each one's mean length. The cell counts as its phase while it keeps most of the ideal framework's bonds, gains few others, and keeps roughly its shape, so it may be tilted, distorted, or rebuilt around a dopant.", "known_errors": ["Against measurements, where the first method is judged by marks that were set beforehand. In these checks alone, a cell with any polar distortion counts as having a 1/ε of 0, since none of the measured crystals is ferroelectric.", "1/ε of titanates and KTaO₃ at room temperature, in r²SCAN+rVV10, PBEsol and the LDA: 5 values are off by a mean 46%, 61% and 32%, or with signs −43%, −61% and −12% (mark 20%). That misses. Scored again afterwards, with each polar cell's own permittivity: 5 values are off by a mean 36%, 42% and 32%, or with signs −33%, −41% and −12%.", "1/ε of rutile, titanates and BaZrO₃ under 50 K, in r²SCAN+rVV10, PBEsol and the LDA: 6 values are off by a mean 32%, 49% and 31%, or with signs −27%, −49% and −2.7% (mark 20%). That misses.", "1/ε between undoped oxides or their axes, in r²SCAN+rVV10, PBEsol and the LDA: 20 changes are off by 23%, 24% and 26% of their mean size (mark 50%); the sign is right in 20, 20 and 20 of 20 (mark 80%). That passes. Scored again afterwards, with each polar cell's own permittivity: 20 changes are off by 24%, 26% and 26% of their mean size; the sign is right in 20, 19 and 20 of 20.", "1/ε with doping or alloying, in rutile, perovskites and MgO, where Al in rutile has only a sign, in r²SCAN+rVV10, PBEsol and the LDA: 7 changes are off by 132%, 122% and 136% of their mean size (mark 50%); the sign is right in 8, 5 and 7 of 10 (mark 80%). That misses. Scored again afterwards, with each polar cell's own permittivity: 7 changes are off by 62%, 72% and 63% of their mean size; the sign is right in 8, 6 and 7 of 10.", "Whether a crystal, alloy or strained film is ferroelectric when cold, in r²SCAN+rVV10, PBEsol and the LDA: it's right in 17, 15 and 17 of 19 (mark 80%). That passes.", "Anatase's soft mode under strain, with no measurement on strained rutile, in r²SCAN+rVV10, PBEsol and the LDA: 3 changes are off by 113%, 121% and 62% of their mean size (mark 50%); the sign is right in 3, 3 and 3 of 3 (mark 100%). That misses.", "SrTiO₃'s permittivity between ±1 MV/cm at room temperature, from a fit that is probably extrapolated, and which of two directions in rutile a field lowers more, in r²SCAN+rVV10, PBEsol and the LDA: 1 value is off by 39%, 54% and 17%, or with signs 39%, 54% and 17% (mark 30%); the sign is right in 1, 1 and 1 of 1 (mark 100%). That misses.", "Undoped oxides' soft modes at room temperature, in r²SCAN+rVV10, PBEsol and the LDA: 11 values are off by a mean 17%, 27% and 15%, or with signs −14%, −27% and −9% (mark 15%). That misses.", "Lattice constants from rutile to RuO₂, IrO₂ and SnO₂, in r²SCAN+rVV10, PBEsol and the LDA: 6 changes are off by 10%, 17% and 16% of their mean size (mark 20%); the sign is right in 6, 6 and 6 of 6 (mark 100%). That passes.", "Undoped oxides' lattice constants at room temperature, in r²SCAN+rVV10, PBEsol and the LDA: 12 values are off by a mean 0.2%, 0.3% and 1.2%, or with signs −0.2%, −0.3% and −1.2% (mark 0.5%). That passes.", "Undoped oxides' optical permittivity, which for the first method is PBEsol's on its structure, in r²SCAN+rVV10, PBEsol and the LDA: 7 values are off by a mean 15%, 16% and 15%, or with signs 15%, 16% and 15% (mark 10%). That misses.", "Undoped oxides' gaps, mostly optical ones, in HSE06, the dielectric-dependent hybrid, r²SCAN+rVV10, PBEsol and the LDA: 18 values are off by a mean 8%, 6%, 29%, 42% and 40%, or with signs −2.6%, 3.0%, −29%, −42% and −40% (mark 10%); 11 changes are off by 38%, 20%, 38%, 48% and 43% of their mean size (mark 50%); the sign is right in 10, 11, 10, 9 and 10 of 11 (mark 80%). That passes.", "Undoped SrTiO₃ is slightly ferroelectric here in r²SCAN+rVV10 and PBEsol, but not in the LDA, so a change that undoes this can raise its permittivity. The real crystal isn't polar even when cold, because of its ions' quantum motion, which is left out here.", "A ferroelectric cell's permittivity is that of one frozen domain. So a dopant or strain that makes it more polar can lower it here, and yet raise it at room temperature, by bringing the Curie point nearer. No such permittivity has a check against measurements.", "A finer k-mesh moved a soft mode's force constant by up to 0.1 eV/Å² in rutile, anatase and SrTiO₃, which is about 3% of a permittivity of 100, and 30% of one of 1,000. Equivalent axes can differ by as much. Four cases were repeated whole on finer meshes, which moved their gaps by under 1%.", "In the first 63 repeats in Quantum ESPRESSO, with other potentials, PBEsol's 1/ε differed by a median 3%. Soft crystals differed more: KTaO₃'s permittivity was about 330 here and 2,500 there, and BaO's 109 and 75.", "A doped cell is one arrangement, and not an average over them. So the arrangement, and the cell's shape, can decide the sign of a change, and of a trend with the share.", "The learned potential slightly favours polar forms. Of the first 135 cells that were searched again from another seed, two ended lower, by 1 and 4 meV per formula unit. "], "doubts": ["Some of these results are doubtful; see the notes after them."], "static_permittivity_normal_to_the_film": {"r²SCAN+rVV10": 53.1, "PBEsol": 51.8, "LDA": 62.9}, "static_permittivity_along_a_b_c": {"r²SCAN+rVV10": [63.9, 67.7, 53.1], "PBEsol": [64.1, 66.8, 51.8], "LDA": [66.6, 72.9, 62.9]}, "mean_static_permittivity": {"r²SCAN+rVV10": 61.6, "PBEsol": 60.9, "LDA": 67.5}, "principal_static_permittivities": {"r²SCAN+rVV10": [51.9, 58.6, 74.2], "PBEsol": [51.4, 59.3, 71.9], "LDA": [62.8, 63.0, 76.6]}, "optical_permittivity_along_a_b_c": {"PBEsol on the r²SCAN+rVV10 structure": [5.47, 5.47, 5.53], "PBEsol": [5.45, 5.44, 5.49], "LDA": [5.54, 5.54, 5.61]}, "normal to the film": {"static_permittivity's_numerical_range": {"r²SCAN+rVV10": [51.1, 55.8], "PBEsol": [49.9, 54.2], "LDA": [60.1, 66.7]}, "permittivity_between_fields_of_±1_MV_per_cm": {"r²SCAN+rVV10": 175, "PBEsol": 56.7, "LDA": 163}, "polarisation_gained_in_each_field_uC_per_cm2": {"r²SCAN+rVV10": [26.7, 4.1], "PBEsol": [5.78, 4.08], "LDA": [24.16, 4.59]}, "energy_stored_in_each_field_J_per_cm3": {"r²SCAN+rVV10": [8.86, 1.98], "PBEsol": [3.21, 1.98], "LDA": [10.64, 2.18]}}, "soft_mode_along_a_b_c_per_cm": {"r²SCAN+rVV10": [136, 45, 154], "PBEsol": [155, 52, 150], "LDA": [164, 47, 154]}, "its_share_of_the_ions'_permittivity": {"r²SCAN+rVV10": [0.13, 0.13, 0.16], "PBEsol": [0.14, 0.15, 0.1], "LDA": [0.11, 0.15, 0.12]}, "the_cell's_lowest_and_highest_optical_vibration_per_cm": {"PBEsol": [52, 808]}, "gap_eV": {"r²SCAN+rVV10": 2.93, "PBEsol": 2.6, "LDA": 2.46, "HSE06": 4.08, "dielectric-dependent hybrid": 4.2}, "dielectric-dependent_hybrid's_share_of_exact_exchange": 0.182, "space_group": {"r²SCAN+rVV10": "P1, with a polar distortion", "PBEsol": "P1, with a polar distortion", "LDA": "P1, with a polar distortion"}, "a_b_c_A": {"r²SCAN+rVV10": [3.992, 3.992, 3.94], "PBEsol": [3.987, 3.987, 3.93], "LDA": [3.947, 3.947, 3.894]}, "angles_deg": {"r²SCAN+rVV10": [89.9, 90.1, 90.0], "PBEsol": [90.0, 90.1, 90.0], "LDA": [89.9, 90.2, 90.0]}, "volume_per_formula_unit_A3": {"r²SCAN+rVV10": 62.8, "PBEsol": 62.47, "LDA": 60.67}, "mean_polar_shift_of_Ti_along_a_b_c_A": {"r²SCAN+rVV10": [-0.087, 0.086, -0.07], "PBEsol": [-0.096, 0.095, -0.076], "LDA": [-0.082, 0.081, -0.061]}, "polarisation_of_the_ions'_shifts_by_formal_charges_uC_per_cm2": {"r²SCAN+rVV10": 17.8, "PBEsol": 20.4, "LDA": 17.7}, "mean_angle_at_the_anions_that_join_octahedra_deg": {"r²SCAN+rVV10": 165.8, "PBEsol": 164.5, "LDA": 164.3}, "as_a_film": {"normal_along_a_b_c": [0.0, 0.0, 1.0], "mean_stress_in_the_plane_GPa": {"r²SCAN+rVV10": 3.0, "PBEsol": 2.7, "LDA": 3.2}, "energy_over_the_stress-free_cell_meV_per_formula_unit": {"r²SCAN+rVV10": 19.2, "PBEsol": 16.2, "LDA": 20.0}}, "what_explains_them_in_r²SCAN+rVV10": {"by_element": {"Sr": {"mean_bond_A": 2.744, "shortest_bond_A": 2.57, "coordination": 10.4, "largest_shift_A": 0.14, "mean_PBEsol_born_charge_along_a_b_c_e": [2.54, 2.54, 2.54]}, "Zr": {"mean_bond_A": 2.074, "shortest_bond_A": 2.051, "coordination": 6.0, "largest_shift_A": 0.06, "mean_PBEsol_born_charge_along_a_b_c_e": [6.45, 6.45, 6.56]}, "Ti": {"mean_bond_A": 1.947, "shortest_bond_A": 1.868, "coordination": 5.5, "largest_shift_A": 0.18, "mean_PBEsol_born_charge_along_a_b_c_e": [6.2, 6.2, 6.42]}, "O": {"largest_shift_A": 0.32, "mean_PBEsol_born_charge_along_a_b_c_e": [-2.93, -2.94, -3.0]}}, "framework's_bonds": {"ideal": 24, "lost": 0, "new": 0}, "valence_edge": {"over_the_mean_potential_at_the_oxygen_cores_eV": 121.97, "elements'_shares": {"O": 0.97}}, "conduction_edge": {"over_the_mean_potential_at_the_oxygen_cores_eV": 124.9, "elements'_shares": {"Ti": 0.87, "O": 0.1}}}, "changes": {"from": "perovskite SrTiO₃ with 1 Zr for Ti in 4 formula units, as a (001) film at 0% biaxial strain", "1000 over the static permittivity normal to the film": {"r²SCAN+rVV10": -1.5, "PBEsol": -0.4, "LDA": -1.1, "methods_agree_on_the_sign": "too close to tell"}, "1000 over the mean static permittivity": {"r²SCAN+rVV10": 3.3, "PBEsol": 2.4, "LDA": 4.3, "methods_agree_on_the_sign": "yes"}, "the permittivity between fields of ±1 MV/cm normal to the film": {"r²SCAN+rVV10": 123.6, "PBEsol": 4.6, "LDA": 93.1, "methods_agree_on_the_sign": "yes"}, "the gap, in eV": {"r²SCAN+rVV10": 0.22, "PBEsol": 0.21, "LDA": 0.22, "HSE06": 0.24, "dielectric-dependent hybrid": 0.25, "methods_agree_on_the_sign": "yes"}}, "r²SCAN+rVV10_structure": {"cell_A": [[3.992, 3.992, 0.0], [3.992, -3.992, 0.0], [0.012, -0.008, -7.88]], "fractional_positions": {"Sr": "0.0005 0.9854 0.4958; 0.0020 0.9937 0.0108; 0.4996 0.4830 0.4960; 0.4973 0.4974 0.0109", "Zr": "0.9991 0.4978 0.7501", "Ti": "0.9993 0.4793 0.2500; 0.4993 0.9970 0.7600; 0.5014 0.9801 0.2587", "O": "0.9606 0.5111 0.4890; 0.0388 0.5149 0.0085; 0.2247 0.2127 0.7292; 0.5373 0.0122 0.4932; 0.2498 0.2595 0.2639; 0.4639 0.0012 0.9979; 0.2910 0.7287 0.7268; 0.2519 0.7605 0.2679; 0.7073 0.2803 0.7671; 0.7759 0.7961 0.7650; 0.7563 0.2542 0.2282; 0.7439 0.7550 0.2310"}}, "notes_on_the_results": {"doubts": ["The dopants have one of several orientations to the film, the same at every strain. In the stress-free cell, PBEsol's permittivity is 52.5 normal to this plane, and 52.5 to 111 over the planes that are equivalent without dopants or distortions.", "In r²SCAN+rVV10 and the LDA a field of 1 MV/cm seems to switch the cell to another polarisation or form, which may even lie slightly lower, so the permittivity between the fields includes that jump, and may not be reversible.", "In r²SCAN+rVV10, PBEsol and the LDA the cell is polar, so its permittivity may be a frozen ferroelectric's, and far from that at room temperature."]}, "run_times": ["a search with the learned potential PET-MAD, 2 runs (20 atoms): 84 to 127 s each on 16 vCPUs (AMD EPYC, Intel Xeon).", "PBEsol relaxation in VASP, 8 runs (20 atoms): 199 to 1,094 s each on 16 vCPUs (AMD EPYC, Intel Xeon).", "PBEsol forces on displaced atoms in VASP, 14 runs (20 atoms): 656 to 1,663 s each on 16 vCPUs (AMD EPYC, Intel Xeon).", "r²SCAN+rVV10 relaxation in VASP, 3 runs (20 atoms): 583 to 1,253 s each on 16 vCPUs (AMD EPYC, Intel Xeon).", "PBEsol permittivity and Born charges by perturbation theory in VASP, 3 runs (20 atoms): 654 to 789 s each on 16 vCPUs (AMD EPYC).", "r²SCAN+rVV10 forces on displaced atoms in VASP, 15 runs (20 atoms): 504 to 953 s each on 16 vCPUs (AMD EPYC, Intel Xeon).", "r²SCAN+rVV10 relaxation under constant forces in VASP, 5 runs (20 atoms): 728 to 1,333 s each on 16 vCPUs (AMD EPYC, Intel Xeon).", "r²SCAN+rVV10 levels on a fine mesh in VASP (20 atoms): 365 s on 16 vCPUs (AMD EPYC).", "PBEsol relaxation under constant forces in VASP, 2 runs (20 atoms): 296 to 355 s each on 16 vCPUs (AMD EPYC).", "PBEsol levels on a fine mesh in VASP, 3 runs (20 atoms): 126 to 244 s each on 16 vCPUs (AMD EPYC, Intel Xeon).", "LDA relaxation in VASP, 2 runs (20 atoms): 256 to 567 s each on 16 vCPUs (AMD EPYC).", "LDA forces on displaced atoms in VASP, 5 runs (20 atoms): 547 to 746 s each on 16 vCPUs (AMD EPYC).", "LDA permittivity and Born charges by perturbation theory in VASP (20 atoms): 676 s on 16 vCPUs (AMD EPYC).", "LDA relaxation under constant forces in VASP, 2 runs (20 atoms): 258 to 670 s each on 16 vCPUs (AMD EPYC).", "LDA levels on a fine mesh in VASP (20 atoms): 121 s on 16 vCPUs (Intel Xeon).", "HSE06 single point in VASP, 2 runs (20 atoms): 344 to 494 s each on 32 vCPUs (AMD EPYC, Intel Xeon).", "dielectric-dependent hybrid single point in VASP (20 atoms): 414 s on 32 vCPUs (AMD EPYC)."]}